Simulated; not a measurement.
{"formula": "Nb3Rh2Ir3", "space_group": "Pmmm", "property": "Bader charges", "method": {"name": "r²SCAN, with Bader's analysis of the density", "program": "our DFT code", "known_error": "In our tests on over 100 crystals, our DFT code's and VASP's mean charges of an element differed by 0.01 e in the median, and by about 0.3 e at most, in perchlorates, where our DFT code's match a calculation with all the electrons."}, "notes": ["Sites are numbered by element in the order of the structure's list, and are given only where an element's atoms differ by 0.05 e or more.", "A Bader charge is not an oxidation state: in a salt it's usually smaller, and in an alloy it also counts how the atoms share the space.", "Our own script averages the atoms' charges, and gives any maximum of the density on a bond between two like atoms of a non-metal or metalloid to those atoms.", "Electrons between the atoms, as in an electride, count as an atom's unless the density has a maximum there.", "The values leave out spin–orbit coupling."], "structure": {"cell": {"a": 3.879, "b": 3.908, "c": 8.057}, "sites": [["Nb", "1a", 0, 0, 0], ["Nb", "2r", 0, 0.5, 0.2637], ["Rh", "2s", 0.5, 0, 0.2561], ["Ir", "1c", 0, 0, 0.5], ["Ir", "1f", 0.5, 0.5, 0], ["Ir", "1h", 0.5, 0.5, 0.5]], "relaxed_in": "r²SCAN", "starting_structure": "a calculated one from the Alexandria database"}, "values": {"mean_charges_e": {"Nb": 1.32, "Rh": -0.63, "Ir": -0.9}, "charges_of_unlike_sites_e": {"Nb1": 1.16, "Nb2": 1.4, "Ir1": -0.65, "Ir2": -1.35, "Ir3": -0.7}, "mean_basin_volumes_Å3": {"Nb": 12.5, "Rh": 15.8, "Ir": 17.7}}, "ground_state": {"method": "r²SCAN", "program": "our DFT code", "energy_above_hull_meV_per_atom": 33, "magnetic_order": "none"}, "run_times": {"this_property": ["Our DFT code, r²SCAN single point with Bader charges (8 atoms, 726 k-points): 34 s on 4 vCPUs (AMD EPYC)."]}}